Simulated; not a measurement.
{"formula": "Y2AuAl", "space_group": "Amm2", "property": "relaxed structure and formation energy", "method": {"name": "r²SCAN", "program": "our DFT code", "known_error": "On alloys and other crystals with few anions or none in our tests, it missed measured formation enthalpies by 0.05 eV per atom and volumes by 1.5% on average. Its competing phases and elements may have used any of our builds. Put on one zero, their energies agreed within 0.13 meV per atom in nine of ten, but about one magnetic run in fifty ended in another state."}, "notes": ["A learned potential took the relaxation's first steps, and DFT finished it. No distortion of lower symmetry was looked for, except any that an order of spins or orbitals brings, so the crystal may be unstable against one.", "The values with spin–orbit coupling rest on a further run, with no atom moved. All the others leave it out. In our tests on six compounds, our DFT code and VASP differed by 0.01 eV per atom on average in the coupling's effect on the formation energy.", "The hull is built from a list of measured and predicted phases of these elements, in the same method. Most of those were relaxed by a learned potential and then loosely by DFT, which in a few left the potential's cell as it was.", "In our tests the cohesive energies of 22 transition metals missed by 0.4 eV per atom on average, and a compound carries its elements' errors in proportion.", "The states at the Fermi level are averaged over about 0.1 eV.", "A label such as Y1 counts that element's sites, in the structure's order.", "The formation energy is relative to hcp Y (ferromagnetic in r²SCAN, unlike the real metal; the moments lower that metal by about 40 meV per Y atom), fcc Au and fcc Al.", "Our list of phases has no other structure of this formula, so none was compared."], "values": {"formation_energy_eV_per_atom": -0.693, "energy_above_hull_meV_per_atom": 30, "cohesive_energy_eV_per_atom": 4.51, "band_gap_eV": 0.0, "states_at_fermi_level_per_eV_per_atom": 0.69, "unenhanced_sommerfeld_coefficient_mJ_per_K2_per_mol_of_atoms": 1.62, "density_g_per_cm3": 6.85, "volume_Å3_per_atom": 24.34, "magnetic_order": "none", "formation_energy_with_spin_orbit_eV_per_atom": -0.716, "band_gap_with_spin_orbit_eV": 0.0, "states_at_fermi_level_with_spin_orbit_per_eV_per_atom": 0.7, "dimensions_of_bonding": 3, "is_polar": true, "nearest_neighbours_Å": {"Au–Al": 2.78, "Y–Al": 3.07, "Y–Au": 3.07}, "neighbours": {"Y1": "4 Al at 3.07 Å, 3 Au (1 at 3.13 and 2 at 3.15 Å) and 8 Y (4 at 3.76, 2 at 3.87 and 2 at 3.98 Å)", "Y2": "4 Au at 3.07 Å, 3 Al (2 at 3.13 and 1 at 3.17 Å) and 8 Y (4 at 3.76, 2 at 3.87 and 2 at 3.98 Å)", "Au": "2 Al at 2.78 Å (107° apart) and 7 Y (4 at 3.07, 1 at 3.13 and 2 at 3.15 Å)", "Al": "2 Au at 2.78 Å (107° apart) and 7 Y (4 at 3.07, 2 at 3.13 and 1 at 3.17 Å)"}, "shortest_distances_of_other_pairs_Å": {"Au–Au": 3.87, "Al–Al": 3.87}, "lowest_mixture_of_other_formulas": [{"formula": "YAl2", "space_group": "Fd-3m", "share_of_atoms": 0.375, "formation_energy_eV_per_atom": -0.581, "structure_is_from": "the Materials Project"}, {"formula": "Y2Au", "space_group": "Pnma", "share_of_atoms": 0.375, "formation_energy_eV_per_atom": -0.709, "structure_is_from": "the Materials Project"}, {"formula": "YAu", "space_group": "Cmcm", "share_of_atoms": 0.25, "formation_energy_eV_per_atom": -0.957, "structure_is_from": "the Materials Project"}], "energy_above_that_mixture_meV_per_atom": 30}, "structure": {"cell": {"a": 4.469, "b": 3.874, "c": 11.248}, "sites": [["Y", "2a", 0, 0, 0], ["Y", "2b", 0.5, 0, 0.2931], ["Au", "2a", 0, 0, 0.7214], ["Al", "2b", 0.5, 0, 0.5747]], "relaxed_in": "r²SCAN", "before_relaxation": {"source": "a calculated one from the Alexandria database", "space_group": "Amm2", "cell": {"a": 4.522, "b": 3.816, "c": 11.334}, "sites": [["Y", "2a", 0, 0, 0], ["Y", "2b", 0.5, 0, 0.298], ["Au", "2a", 0, 0, 0.7231], ["Al", "2b", 0.5, 0, 0.5764]]}}, "notes_on_the_results": {"notes": ["The relaxed crystal is itself among the listed phases, one from Alexandria.", "No lower state came from starting with parallel or opposed spins."]}, "run_times": {"relaxation_and_ground_state": ["The learned potential PET-MAD, first guess at the structure, which DFT may not use (4 atoms): 23 s on 4 vCPUs (AMD EPYC).", "Our DFT code, r²SCAN single point, 10 runs: from 8 s (4 atoms, 320 k-points, light settings) to 68 s (8 atoms, 160 k-points, spin-polarised, light settings) on 4 vCPUs, summing to 4.2 min.", "Our DFT code, r²SCAN single point (8 atoms, 192 k-points, spin-polarised, light settings): 27 s on 16 vCPUs (Intel Xeon).", "Our DFT code, r²SCAN relaxation, 2 runs (4 atoms, 5 steps): 21 s (420 k-points) and 1.7 min (2,160 k-points) on 4 vCPUs (Intel Xeon).", "Our DFT code, r²SCAN single point with band energies (4 atoms, 480 k-points, bands at 358 k-points): 5 s on 16 vCPUs (AMD EPYC).", "Our DFT code, r²SCAN single point with density of states (4 atoms, 1,500 k-points): 39 s on 4 vCPUs (Intel Xeon Platinum 8259CL).", "Our DFT code, r²SCAN+SOC single point with density of states (4 atoms, 1,500 k-points): 22 s on 16 vCPUs (AMD EPYC).", "Together these used 44 vCPU-minutes."]}}